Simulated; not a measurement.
{"formula": "AgFeMo2O8", "space_group": "C2/c", "property": "magnetic ground state among collinear orders", "method": {"name": "r²SCAN+U (U = 2.5 eV on Fe and 2.7 eV on Mo)", "program": "dft", "known_error": "On oxides and halides with a U in our tests, it told rightly whether a magnet has a net moment or is an antiferromagnet in 158 of 184, missed measured ordered moments by 0.3 μB on average, and gave an order to 10 of 11 that really have none. Its competing phases and elements may have used any of our builds. Put on one zero, their energies agreed within 0.13 meV per atom in nine of ten, but about one magnetic run in fifty ended in another state."}, "notes": ["The moments are spins alone, and a site's is that within a sphere whose radius is about 0.4 of its atom's shortest bond.", "A label such as O1 counts that element's sites, in the structure's order.", "In our tests on oxides, the gap in r²SCAN with a U missed measured ones by 0.5 eV on average, and was about as often too wide as too narrow."], "caution": "Some of these results are doubtful; see the notes after them.", "structure": {"cell": {"a": 9.909, "b": 5.229, "c": 13.75, "beta": 90.06}, "sites": [["Ag", "4e", 0, 0.0773, 0.25], ["Fe", "4a", 0, 0, 0], ["Mo", "8f", 0.1757, 0.4627, 0.8825], ["O", "8f", 0.0723, 0.1779, 0.8807], ["O", "8f", 0.1034, 0.3168, 0.4642], ["O", "8f", 0.156, 0.1125, 0.0792], ["O", "8f", 0.1745, 0.3938, 0.2693]], "relaxed_in": "r²SCAN+U (U = 2.5 eV on Fe and 2.7 eV on Mo)", "starting_structure": "a guess, made by putting other elements into another crystal's structure, and relaxing or resizing it with learned potentials"}, "values": {"magnetic_order": "antiferromagnetic", "kind_of_order_is_decided_in_this_method": true, "net_moment_μB_per_formula_unit": 0.0, "site_moments_μB": {"Fe": [4.01, -4.01], "O1": [0.07, -0.07], "O2": [0.06, -0.06], "O3": [0.07, -0.07]}, "list_of_orders": [{"order": "the ground state's order (spins opposed in all of the Fe–Fe pairs at 5.23 Å, half at 5.60 Å and half at 6.88 Å)", "energy_meV_per_magnetic_atom": -3.9}, {"order": "spins opposed in none of the Fe–Fe pairs at 5.23 Å, all at 5.60 Å and all at 6.88 Å", "energy_meV_per_magnetic_atom": -3.6}, {"order": "spins opposed in none of the Fe–Fe pairs at 5.23 Å, all at 5.60 Å and half at 6.88 Å", "energy_meV_per_magnetic_atom": -3.5}, {"order": "spins opposed in none of the Fe–Fe pairs at 5.23 Å, all at 5.60 Å and none at 6.88 Å", "energy_meV_per_magnetic_atom": -3.5}, {"order": "parallel spins", "energy_meV_per_magnetic_atom": 0}]}, "ground_state": {"method": "r²SCAN+U", "program": "dft", "energy_above_hull_meV_per_atom": 8}, "notes_on_the_results": {"notes": ["By their coarse meshes of k-points, the list's energies can be several meV off.", "The crystal lies 8 meV per atom above another structure of this formula, one from the Materials Project in space group P2/c.", "Spins are opposed in all of the Fe–Fe pairs at 5.23 Å and in half at 5.60 Å.", "This is the lowest state found from 11 collinear starts. The list's distances and energies, per Fe, are from rougher runs with fewer k-points, on the structure relaxed from parallel spins. With the full k-points, and relaxed only where that promised a gain, this state lies 3.9 meV per Fe below parallel spins. Relaxing this order promised next to no gain, so its structure is the one to which the parallel start relaxed. The list leaves out further states, from −3.4 up."]}}